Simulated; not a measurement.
{"formula": "YGaO3", "space_group": "Pnma", "property": "infrared spectrum", "method": {"name": "r²SCAN, from the harmonic vibrations at Γ and the Born charges", "program": "dft", "known_error": "In our tests of r²SCAN on 200 measured infrared and Raman lines of 41 crystals, half of the frequencies were within 1.6% and nine in ten within 7%, soft ones worst, but no intensity was compared with a measurement."}, "notes": ["By symmetry, the optical modes are 7Ag + 5B1g + 7B2g + 5B3g, seen in Raman spectra alone; 9B1u + 7B2u + 9B3u, seen in infrared spectra alone; and 8Au, seen in neither.", "The lines are at their harmonic, transverse frequencies. Stability away from Γ wasn't calculated. Only some are described one by one, mostly the strongest. Intensities are areas, averaged over directions and for a mole of the formula as it's written. A relative one has the largest as 100, and is null where symmetry forbids the line. Brackets give the direction of the field that is absorbed. Only the main shares of the kinetic energy are given. A line with no motion named may still stretch bonds.", "The remaining notes are on the crystal's structure and ground state.", "The gap in r²SCAN is typically 20 to 30% too narrow, by our tests."], "structure": {"cell": {"a": 5.535, "b": 7.547, "c": 5.256}, "sites": [["Y", "4c", 0.0671, 0.25, 0.4821], ["Ga", "4a", 0, 0, 0], ["O", "4c", 0.4651, 0.25, 0.6057], ["O", "8d", 0.197, 0.5543, 0.6952]], "relaxed_in": "r²SCAN", "starting_structure": "a calculated one from the Materials Cloud three-dimensional crystals database, as copied in the data set Massive Atomic Diversity"}, "values": {"infrared_active_lines": 25, "strongest_line_cm-1": 319, "its_intensity_km_per_mol": 716, "total_intensity_km_per_mol": 4087, "highest_polar_longitudinal_frequency_cm-1": 666, "lines": [{"frequency_cm-1": 109, "symmetry": "Au", "relative_intensity": null, "raman_active": false, "kinetic_energy": "Y 64%, Ga 20%, O 16%"}, {"frequency_cm-1": 184, "symmetry": "B2u (∥ b)", "relative_intensity": 34, "raman_active": false, "kinetic_energy": "Y 46%, O 33%, Ga 21%"}, {"frequency_cm-1": 253, "symmetry": "B1u (∥ c)", "relative_intensity": 36, "raman_active": false, "kinetic_energy": "Ga 75%, O 17%"}, {"frequency_cm-1": 262, "symmetry": "B2u (∥ b)", "relative_intensity": 34, "raman_active": false, "kinetic_energy": "Ga 73%, O 27%"}, {"frequency_cm-1": 290, "symmetry": "B1u (∥ c)", "relative_intensity": 56, "raman_active": false, "kinetic_energy": "O 53%, Ga 43%"}, {"frequency_cm-1": 310, "symmetry": "B3u (∥ a)", "relative_intensity": 41, "raman_active": false, "kinetic_energy": "Ga 47%, O 34%, Y 19%"}, {"frequency_cm-1": 319, "symmetry": "B3u (∥ a)", "relative_intensity": 100, "raman_active": false, "kinetic_energy": "O 58%, Ga 27%"}, {"frequency_cm-1": 372, "symmetry": "B2u (∥ b)", "relative_intensity": 76, "raman_active": false, "kinetic_energy": "O 87%", "motion": "stretches Ga–O"}, {"frequency_cm-1": 421, "symmetry": "B1u (∥ c)", "relative_intensity": 51, "raman_active": false, "kinetic_energy": "O 89%"}, {"frequency_cm-1": 676, "symmetry": "B3g", "relative_intensity": null, "raman_active": true, "kinetic_energy": "O 100%", "motion": "stretches Ga–O"}], "all_absorbing_lines_cm-1": [134, 145, 164, 184, 200, 211, 245, 253, 262, 290, 297, 310, 319, 346, 358, 368, 372, 421, 457, 527, 537, 554, 570, 582, 597], "their_relative_intensities": [1, 1, 2, 34, 23, 0, 26, 36, 34, 56, 19, 41, 100, 4, 1, 17, 76, 51, 19, 3, 2, 11, 0, 11, 3]}, "ground_state": {"method": "r²SCAN", "program": "dft", "energy_above_hull_meV_per_atom": 31, "magnetic_order": "none"}, "notes_on_the_results": {"notes": ["The Born charges, as means over directions and each element's atoms, are 3.82 for Y, 3.31 for Ga and −2.38 for O."]}, "run_times": {"this_property": ["r²SCAN DFPT Γ-point phonons, permittivity and Born charges with their ground state (20 atoms, 54 k-points, 96-point k-mesh for the field's response in a reduced basis): 3.8 min on 16 vCPUs (AMD EPYC)."]}}